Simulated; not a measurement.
{"formula": "ErIrSn", "space_group": "P-62m", "property": "orbital make-up of the electronic states", "method": {"name": "r²SCAN, with Löwdin's projections of the states", "program": "our DFT code", "known_error": "In our tests on 61 crystals, our DFT code and VASP agreed within 0.05 eV on a centre and 1 point on a share nine times in ten, but another choice of orbitals often changes a share by 10 to 60% of itself, and typically moves a centre by 0.1 eV, or by 0.3 for an early metal's d and 0.7 for a metal's p."}, "notes": ["Our DFT code projects the states on free atoms' orbitals, made orthogonal by Löwdin's method, and our own script averages over energy, so counts and shares are approximate.", "A shell's centre is the mean energy of the middle 80% of its filled states, over all its element's atoms, and its marks are the means around their 10% and 90% points. Its count includes its share of the bonds, so a formally empty shell has one too.", "Energies are from the Fermi level, and states are counted down to −12 eV, or −17 for Er 5d, Sn 5s and Sn 5p. A shell may have gaps between its marks, so its centre is a mean and needn't be a level. Weight in a distant band can pull a mark far out, and the centre too.", "Densities of states are of both spins, and are converged to about 5%, except beside narrow peaks and in dips. Those at the Fermi level are averaged over about 0.1 eV, so beside a steep edge they take in its tail.", "The rest of the states lies in shells that aren't named, such as most elements' outer s, or in no orbital, as between the atoms. Most metals' empty p shells aren't projected on, so their neighbours' counts and shares take in part of that weight.", "The d shell of Er is wide enough to take in part of the neighbours' states, so its weight in the filled states and at the Fermi level can be too high.", "These states are calculated without spin–orbit coupling, which would split Ir 5d and Sn 5p.", "The remaining notes are on the crystal's structure and ground state.", "Er is calculated as trivalent, with its 4f electrons held in the core, so their moment and levels are left out. Its PAW file is pslibrary's, regenerated with an added f projector that was set by agreement with VASP.", "The ground state's values with spin–orbit coupling are our DFT code's without it, plus the changes that VASP finds in r²SCAN, since our DFT code can't add it with our PAW files that hold 4f electrons in the core."], "caution": "The crystal's structure or ground state is in some doubt; see the notes after the results.", "values": {"filled_shells": {"Er 5d": {"electrons_per_atom": 2.1, "centre_eV": -2.7, "lower_mark_eV": -6.6, "upper_mark_eV": -0.4}, "Ir 5d": {"electrons_per_atom": 8.1, "centre_eV": -2.52, "lower_mark_eV": -4.1, "upper_mark_eV": -1.2}, "Sn 5s": {"electrons_per_atom": 1.3, "centre_eV": -8.01, "lower_mark_eV": -9.8, "upper_mark_eV": -3.4}, "Sn 5p": {"electrons_per_atom": 2.8, "centre_eV": -3.24, "lower_mark_eV": -5.9, "upper_mark_eV": -0.5}}, "states_at_the_fermi_level_per_eV_per_atom": 0.6, "mean_states_per_eV_per_atom_in_ranges_from_the_fermi_level": {"−1.5 to 0 eV": 0.6, "−0.3 to 0 eV": 0.67, "0 to 0.3 eV": 0.46, "0 to 1.5 eV": 0.32}, "shares_at_the_fermi_level_percent": {"Er 5d": 33, "Sn 5p": 29, "Ir 5d": 27, "Sn 5s": 1, "the rest": 9}, "states_at_the_fermi_level_per_eV_per_atom_of_its_element": {"Er 5d": 0.6, "Ir 5d": 0.49, "Sn 5s": 0.018, "Sn 5p": 0.53}}, "structure": {"cell": {"a": 7.452, "c": 3.853}, "sites": [["Er", "3f", 0.4044, 0, 0], ["Ir", "1a", 0, 0, 0], ["Ir", "2d", "1/3", "2/3", 0.5], ["Sn", "3g", 0.7379, 0, 0.5]], "relaxed_in": "r²SCAN", "starting_structure": "a calculated one from the Materials Project"}, "ground_state": {"method": "r²SCAN", "program": "our DFT code", "energy_above_hull_meV_per_atom": 0, "magnetic_order_without_4f_moments": "none"}, "notes_on_the_results": {"notes": ["Within 1.5 eV of the Fermi level the density of states, per eV and atom and averaged over about 0.1 eV, is highest (0.70) at −0.10 eV. Within 1.5 eV of the Fermi level it is lowest (0.16) at +1.10 eV.", "The remaining notes are on the crystal's structure and ground state.", "Learned potentials relaxed some other structures of this formula and put them higher, and DFT didn't calculate them, so one may still be lower."]}, "run_times": {"this_property": ["Our DFT code, r²SCAN single point with density of states (9 atoms, 324 k-points, 1,700-point k-mesh for the density of states): 25 s on 16 vCPUs (AMD EPYC)."]}}